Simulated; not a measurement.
{"formula": "RbAgTe", "space_group": "Pmma", "property": "spin–orbit splittings at the band edges", "method": {"name": "r²SCAN with spin–orbit coupling", "program": "dft", "known_error": "In our tests on 11 semiconductors with no atom heavier than tellurium, r²SCAN's split-off energies were typically 5% under the measured ones (in Carrier and Wei, arXiv:cond-mat/0403409), while its gaps are usually too narrow, and its spin splittings have had only one test against measurement (Sakano et al., arXiv:1205.3005)."}, "notes": ["The bands, and so the gap, were made self-consistent with spin–orbit coupling, with no atom moved.", "The crystal has an inversion, which with time reversal keeps every level twofold, so no band's spins are split.", "The remaining notes are on the crystal's structure and ground state.", "r²SCAN+rVV10 puts Cu's and Ag's filled d levels too high, so such a compound's gap is typically 0.6 to 1.1 eV too narrow, and can close."], "caution": "The crystal's structure or ground state is in some doubt; see the notes after the results.", "structure": {"cell": {"a": 5.733, "b": 4.947, "c": 7.642}, "sites": [["Rb", "2e", 0.25, 0, 0.3156], ["Ag", "2b", 0, 0.5, 0], ["Te", "2f", 0.25, 0.5, 0.708]], "relaxed_in": "r²SCAN+rVV10", "starting_structure": "a calculated one, made by putting other elements into a structure from the Materials Project or the Crystallography Open Database and relaxing it with the learned potential PET-OMat"}, "values": {"r²SCAN_gap_without_the_coupling_eV": 1.59, "r²SCAN_gap_with_the_coupling_eV": 1.55, "valence_top_at": "Γ", "conduction_bottom_at": "Γ", "valence_spin_splitting_meV": 0, "valence_spin_splitting_coefficient_α_eV_Å": 0, "conduction_spin_splitting_meV": 0, "conduction_spin_splitting_coefficient_α_eV_Å": 0}, "ground_state": {"method": "r²SCAN+rVV10", "program": "dft", "energy_above_hull_meV_per_atom": 66, "magnetic_order": "none"}, "notes_on_the_results": {"notes": ["Without the coupling, neither edge is a threefold level that lies clear of the other bands, so no split-off energy is given.", "The remaining notes are on the crystal's structure and ground state.", "The crystal lies 66 meV per atom above another structure of this formula, one from OQMD in space group P6_3/mmc."]}, "run_times": {"this_property": ["r²SCAN single point, 2 runs (6 atoms): 7 s (54 k-points) and 20 s (180 k-points) on 4 vCPUs (Intel Xeon).", "r²SCAN single point with band energies, 2 runs (6 atoms, 54 k-points): 7 s (bands at 4 k-points) and 29 s (bands at 72 k-points) on 4 vCPUs (Intel Xeon).", "r²SCAN+SOC single point with band energies (6 atoms, 54 k-points, with a search for the band edges over many further k-points): 11 s on 16 vCPUs (Intel Xeon).", "Together these used 7.1 vCPU-minutes."]}}